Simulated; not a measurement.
{"material": "amorphous SiO₂/largely crystalline HfO₂ with an oxide layer of 50% Al and 50% Po", "family": "dipole layers between amorphous silica and largely crystalline hafnia", "design": {"dopant": "Al", "codopant": "Po", "share": 50}, "added_cations_1e14_per_cm2": {"Al": 3.63, "Po": 3.63}, "method": "Learned potentials made this structure. NEP89 quenched the two films, and PET-MAD relaxed them, and then, with every mass set to 25 u, melted the middle of the stack at 5000 K, held it at 3200 K for 4.5 ps, cooled it to 1400 K in 9 ps and then to 100 K, and relaxed it. r²SCAN at 500 eV (PAW, Γ point, dipole correction) then relaxed it for up to 12 steps, towards 0.12 eV/Å. Atoms tagged 0 stayed where the potentials put them, and those tagged 2 moved as one body. The undoped stacks' and crystalline oxides' values were calculated beforehand in the DFT code, with the same PAW files. A threshold shift is the vacuum step of a blank, which is the same stack with a layer of HfO₂, less this stack's.", "check_against_measurements": "This method missed its check: for six elements, differences between mean shifts were 0.32 V off, where 0.25 was allowed and predicting no change gives 0.44. That supports a large change's direction, and not its size. The other quantities are unchecked. Measured with Al alone, in other stacks: +40 mV for each 10¹⁴/cm² (Suarez-Segovia et al., IEEE Electron Device Letters), and +0.12 V for 0.56 nm of its oxide (Zheng et al., IEEE Transactions on Electron Devices, 2022). No measured shift was compared for Po.", "limits": "There is no silicon channel, gate metal or fixed charge, and the layer was put at the interface by hand. The potentials have no explicit long-range electrostatics. PET-MAD's energies favour large dipoles more than r²SCAN's do, so it probably exaggerates differences between layers. The slab's free faces can set its gap. The melt's height is fixed by an assumed volume for each oxide, which the added thickness mostly repeats.", "note": "This is one small glass. Its step scatters from glass to glass by 0.6 to 1.2 V, depending on the layer, so only the mean of many is a prediction. A state's shares are as the DFT code divides it among the atoms, and another division would give other shares.", "zero_of_the_shifts": "The blank only adds HfO₂ to HfO₂, which should shift nothing, yet its vacuum step lies 0.26 ± 0.05 V from that of the stack with no layer, for an unknown cause. So the zero of these shifts is unsure by about that much, and those from the blank were mostly more negative than the measured ones.", "threshold_shift_of_all_cells_V": {"mean": -0.625, "standard_error": 0.078, "cells": 123, "mean_from_the_stack_with_no_layer": -0.358}, "r2SCAN": {"vacuum_step_hafnia_less_silica_eV": -0.956, "slab_gap_eV": 2.78, "highest_filled_state_shares": {"Si": 0.0, "O": 0.94, "Hf": 0.04, "Po": 0.0, "Al": 0.02}, "lowest_empty_state_shares": {"Si": 0.03, "O": 0.45, "Hf": 0.0, "Po": 0.5, "Al": 0.01}, "threshold_shift_V": -0.585, "largest_force_left_eV_per_angstrom": 0.07, "dopants": {"Al": {"effective_coordination_number": 4.06, "oxygen_bond_angstrom": 1.791, "share_of_its_oxygens_on_Si": 0.29, "share_of_its_oxygens_on_Hf": 0.57}, "Po": {"effective_coordination_number": 4.1, "oxygen_bond_angstrom": 2.111, "share_of_its_oxygens_on_Si": 0.38, "share_of_its_oxygens_on_Hf": 0.44}}, "Si_O_Si_bridges": 42, "oxygens_on_one_Si": 12, "O_O_bonds": 0}, "structure_from_the_learned_potentials": {"cell_angstrom": [10.5, 10.5, 30.0], "elements": "Si O Si O O O O Si Si Si O Si Si O O O O O Si O O O Si Si O O Si O O Si Si O Si O O O O O Si O O Si O O O O O Si Si O O O O Si Si O O O O O O Si Si O O O O Si O Si O O O Hf Hf O Hf Hf O Hf Hf O O O O O O O O O Hf Hf Hf O O O O O O O Hf Hf Hf Hf O O O O Hf O O O Hf O O Hf O O O O O Hf O O O O O Hf O O O O Hf O Hf Hf Hf Hf O O O O O Hf O O O O O Po O O Po O O Al Po Al Al O O O Al Po O O", "tags": "1111100100001101100111010101011000010011100001010010110000011100101110112221112112112111112221111212111212121111121222121121221211121111121112211111111111111111111111", "positions_angstrom": [[6.06, 6.149, 9.833], [9.897, 1.933, 14.884], [2.113, 3.894, 11.046], [3.982, 0.321, 12.22], [7.491, 0.167, 10.56], [4.228, 0.771, 6.395], [3.615, 0.023, 8.749], [0.03, 5.308, 12.801], [8.544, 1.323, 6.511], [1.654, 8.799, 7.015], [7.317, 7.693, 6.492], [6.32, 3.353, 6.547], [7.615, 6.096, 12.42], [7.2, 3.04, 10.614], [10.498, 6.438, 8.936], [9.124, 5.652, 12.03], [0.805, 4.168, 11.934], [3.289, 8.769, 6.846], [4.272, 9.977, 7.364], [8.846, 8.456, 11.724], [1.754, 0.65, 13.794], [5.762, 7.59, 15.348], [1.027, 1.058, 6.226], [5.939, 3.079, 9.574], [3.034, 5.487, 8.412], [4.84, 2.044, 10.169], [7.544, 6.204, 7.135], [0.483, 9.841, 16.667], [8.376, 9.32, 8.375], [4.355, 1.87, 11.695], [6.971, 3.227, 12.221], [3.107, 3.1, 7.521], [0.102, 6.146, 7.356], [7.594, 2.522, 5.962], [7.888, 10.376, 6.095], [8.3, 2.73, 12.929], [9.104, 5.886, 6.828], [1.35, 9.315, 8.557], [4.464, 9.644, 13.416], [9.8, 10.43, 10.327], [2.447, 4.23, 14.521], [2.081, 4.222, 8.056], [1.308, 1.248, 7.832], [0.946, 4.78, 7.049], [2.177, 1.953, 5.448], [2.957, 2.694, 11.823], [8.712, 1.345, 8.155], [8.691, 10.028, 11.584], [7.343, 9.203, 7.095], [6.665, 4.953, 6.554], [5.553, 2.465, 12.634], [1.139, 9.95, 5.968], [6.061, 9.319, 13.346], [3.258, 6.29, 9.817], [8.544, 0.18, 9.279], [5.803, 9.532, 7.487], [6.145, 2.661, 8.025], [0.892, 7.412, 6.707], [7.179, 6.339, 8.713], [7.545, 7.057, 13.689], [1.61, 3.628, 9.519], [8.657, 1.548, 13.974], [2.012, 0.276, 8.943], [4.918, 3.121, 5.71], [3.128, 5.167, 11.018], [10.025, 1.533, 5.866], [1.831, 0.707, 10.458], [6.875, 8.341, 14.402], [5.501, 4.622, 9.703], [3.613, 2.255, 6.221], [4.71, 7.007, 9.694], [8.9, 0.276, 12.987], [1.967, 9.616, 22.703], [8.973, 7.945, 23.833], [0.234, 5.508, 22.225], [0.314, 6.085, 20.286], [8.954, 2.667, 21.57], [0.139, 4.301, 18.994], [8.983, 4.519, 22.731], [8.901, 9.354, 17.002], [5.733, 7.643, 20.046], [7.224, 6.7, 23.961], [8.043, 7.859, 18.022], [7.373, 1.083, 21.349], [5.472, 1.552, 23.408], [0.049, 4.092, 17.057], [5.15, 9.543, 19.656], [1.916, 2.057, 16.285], [2.157, 4.41, 18.93], [9.008, 3.131, 19.491], [3.714, 0.217, 23.24], [7.216, 0.216, 23.252], [5.471, 7.953, 23.827], [6.97, 10.329, 17.466], [3.734, 3.605, 21.19], [1.919, 8.162, 15.251], [1.855, 1.534, 19.668], [3.726, 9.139, 24.543], [0.894, 6.724, 12.624], [8.974, 1.549, 23.424], [0.42, 10.393, 19.713], [7.33, 4.241, 18.566], [3.66, 0.503, 19.306], [3.734, 5.511, 22.224], [3.682, 6.47, 20.242], [1.973, 1.553, 23.406], [7.166, 3.618, 21.166], [1.962, 7.046, 22.027], [2.128, 0.276, 15.697], [3.707, 1.085, 21.442], [4.114, 10.251, 14.881], [7.223, 6.172, 20.247], [2.046, 2.559, 21.568], [5.484, 4.525, 22.72], [9.078, 10.49, 18.89], [0.213, 0.215, 23.25], [5.464, 7.045, 22.021], [3.724, 6.698, 23.964], [7.182, 2.492, 17.609], [0.219, 9.135, 24.552], [5.444, 1.582, 19.626], [6.982, 0.112, 19.505], [7.213, 9.138, 24.552], [4.87, 3.315, 15.963], [1.983, 4.523, 22.722], [0.224, 6.694, 23.97], [7.433, 8.791, 20.369], [7.239, 5.509, 22.223], [0.312, 3.602, 21.146], [3.832, 5.896, 16.343], [0.138, 8.238, 18.57], [5.473, 9.618, 22.691], [3.777, 5.368, 18.443], [0.095, 8.755, 20.841], [0.709, 3.375, 15.397], [9.06, 7.521, 19.902], [5.448, 2.58, 21.556], [1.97, 7.948, 23.832], [2.358, 9.484, 19.774], [7.96, 9.136, 15.264], [0.013, 1.038, 21.366], [8.977, 7.042, 22.025], [8.967, 9.612, 22.706], [1.743, 7.611, 19.947], [3.588, 8.333, 13.127], [6.746, 4.732, 12.771], [10.317, 4.85, 14.29], [2.303, 7.254, 17.888], [1.208, 9.148, 12.206], [4.155, 8.047, 16.552], [3.491, 0.036, 17.395], [9.844, 7.387, 16.261], [4.338, 4.722, 14.7], [7.402, 5.228, 16.878], [9.156, 5.687, 18.645], [1.946, 0.242, 12.129], [6.0, 1.452, 16.383], [1.876, 8.031, 13.446], [0.914, 8.001, 16.823], [5.107, 7.152, 18.191], [2.306, 7.501, 10.236], [6.778, 6.642, 11.17], [8.643, 6.404, 17.08], [0.297, 7.868, 10.585], [7.304, 1.333, 14.855], [5.373, 4.403, 18.946]]}, "structure_after_r2SCAN": {"cell_angstrom": [10.5, 10.5, 30.0], "elements": "Si O Si O O O O Si Si Si O Si Si O O O O O Si O O O Si Si O O Si O O Si Si O Si O O O O O Si O O Si O O O O O Si Si O O O O Si Si O O O O O O Si Si O O O O Si O Si O O O Hf Hf O Hf Hf O Hf Hf O O O O O O O O O Hf Hf Hf O O O O O O O Hf Hf Hf Hf O O O O Hf O O O Hf O O Hf O O O O O Hf O O O O O Hf O O O O Hf O Hf Hf Hf Hf O O O O O Hf O O O O O Po O O Po O O Al Po Al Al O O O Al Po O O", "tags": "1111100100001101100111010101011000010011100001010010110000011100101110112221112112112111112221111212111212121111121222121121221211121111121112211111111111111111111111", "positions_angstrom": [[6.028, 6.149, 9.803], [9.79, 1.822, 14.873], [2.097, 3.904, 11.032], [3.92, 0.312, 12.151], [7.48, 0.166, 10.542], [4.228, 0.771, 6.395], [3.615, 0.023, 8.749], [-0.032, 5.288, 12.746], [8.544, 1.323, 6.511], [1.654, 8.799, 7.015], [7.317, 7.693, 6.492], [6.32, 3.353, 6.547], [7.583, 6.061, 12.387], [7.169, 3.042, 10.579], [10.498, 6.438, 8.936], [9.084, 5.645, 11.936], [0.76, 4.169, 11.873], [3.289, 8.769, 6.846], [4.272, 9.977, 7.364], [8.785, 8.402, 11.619], [1.661, 0.705, 13.706], [5.675, 7.662, 15.253], [1.027, 1.058, 6.226], [5.904, 3.088, 9.557], [3.034, 5.487, 8.412], [4.792, 2.056, 10.129], [7.544, 6.204, 7.135], [0.385, 9.846, 16.606], [8.376, 9.32, 8.375], [4.318, 1.865, 11.656], [6.958, 3.186, 12.19], [3.107, 3.1, 7.521], [0.102, 6.146, 7.356], [7.594, 2.522, 5.962], [7.888, 10.376, 6.095], [8.295, 2.642, 12.845], [9.104, 5.886, 6.828], [1.35, 9.315, 8.557], [4.407, 9.612, 13.314], [9.793, 10.383, 10.32], [2.321, 4.19, 14.382], [2.081, 4.222, 8.056], [1.308, 1.248, 7.832], [0.946, 4.78, 7.049], [2.177, 1.953, 5.448], [2.942, 2.714, 11.81], [8.712, 1.345, 8.155], [8.649, 9.975, 11.553], [7.343, 9.203, 7.095], [6.665, 4.953, 6.554], [5.529, 2.436, 12.582], [1.139, 9.95, 5.968], [5.997, 9.284, 13.195], [3.241, 6.302, 9.809], [8.544, 0.18, 9.279], [5.803, 9.532, 7.487], [6.145, 2.661, 8.025], [0.892, 7.412, 6.707], [7.179, 6.339, 8.713], [7.509, 7.039, 13.641], [1.607, 3.626, 9.508], [8.566, 1.468, 13.926], [2.012, 0.276, 8.943], [4.918, 3.121, 5.71], [3.109, 5.183, 11.019], [10.025, 1.533, 5.866], [1.796, 0.744, 10.436], [6.8, 8.337, 14.294], [5.462, 4.629, 9.664], [3.613, 2.255, 6.221], [4.689, 7.022, 9.657], [8.861, 0.186, 12.964], [1.81, 9.542, 22.518], [8.816, 7.871, 23.648], [0.077, 5.434, 22.04], [0.149, 6.035, 20.116], [8.797, 2.608, 21.393], [-0.008, 4.262, 18.829], [8.826, 4.445, 22.546], [8.775, 9.343, 16.875], [5.585, 7.585, 19.885], [7.067, 6.626, 23.776], [7.909, 7.833, 17.842], [7.204, 1.024, 21.167], [5.314, 1.479, 23.223], [-0.071, 3.998, 16.907], [5.004, 9.489, 19.523], [1.889, 2.024, 16.197], [2.005, 4.435, 18.765], [8.846, 3.12, 19.328], [3.557, 0.143, 23.055], [7.058, 0.143, 23.067], [5.314, 7.879, 23.642], [6.82, 10.306, 17.315], [3.578, 3.534, 21.008], [1.806, 8.221, 15.145], [1.719, 1.475, 19.47], [3.569, 9.065, 24.358], [0.83, 6.704, 12.6], [8.817, 1.475, 23.238], [0.286, 10.33, 19.533], [7.188, 4.248, 18.363], [3.518, 0.43, 19.157], [3.577, 5.438, 22.038], [3.544, 6.426, 20.065], [1.816, 1.479, 23.22], [7.003, 3.549, 20.996], [1.805, 6.972, 21.842], [2.026, 0.24, 15.594], [3.558, 1.01, 21.252], [4.044, 10.22, 14.772], [7.073, 6.089, 20.042], [1.888, 2.494, 21.396], [5.327, 4.451, 22.535], [8.928, 10.437, 18.742], [0.056, 0.141, 23.066], [5.307, 6.971, 21.836], [3.566, 6.624, 23.779], [7.097, 2.495, 17.404], [0.062, 9.061, 24.367], [5.291, 1.526, 19.404], [6.834, 0.042, 19.352], [7.056, 9.064, 24.367], [4.821, 3.253, 15.626], [1.826, 4.449, 22.537], [0.067, 6.62, 23.785], [7.29, 8.721, 20.198], [7.082, 5.435, 22.038], [0.162, 3.536, 20.968], [3.719, 5.855, 16.151], [-0.001, 8.186, 18.415], [5.316, 9.544, 22.506], [3.626, 5.361, 18.239], [-0.05, 8.698, 20.674], [0.62, 3.288, 15.274], [8.916, 7.462, 19.731], [5.293, 2.514, 21.378], [1.813, 7.874, 23.647], [2.219, 9.418, 19.627], [7.878, 9.175, 15.119], [-0.125, 0.977, 21.181], [8.819, 6.968, 21.84], [8.81, 9.538, 22.521], [1.596, 7.55, 19.787], [3.51, 8.309, 13.037], [6.756, 4.683, 12.769], [10.182, 4.775, 14.205], [2.18, 7.243, 17.716], [1.144, 9.158, 12.137], [4.028, 8.066, 16.42], [3.364, -0.183, 17.248], [9.732, 7.383, 16.096], [4.192, 4.722, 14.519], [7.25, 5.24, 16.681], [9.036, 5.661, 18.427], [1.895, 0.242, 12.08], [5.889, 1.449, 16.254], [1.795, 8.032, 13.362], [0.788, 7.986, 16.694], [4.958, 7.151, 18.028], [2.26, 7.487, 10.217], [6.697, 6.603, 11.172], [8.511, 6.397, 16.879], [0.256, 7.871, 10.542], [7.158, 1.305, 14.719], [5.213, 4.363, 18.691]]}, "run_times": ["melt and quench of 2 cells with the learned potential PET-MAD, 64 runs (166 atoms): 2,505 to 5,119 s each on 4 vCPUs (AMD EPYC, Intel Xeon).", "r²SCAN relaxation, 127 runs (166 atoms): 404 to 3,787 s each on 16 vCPUs (AMD EPYC, Intel Xeon).", "HSE06 single point, 4 runs (166 atoms): 652 to 1,815 s each on 16 vCPUs (AMD EPYC, Intel Xeon)."]}